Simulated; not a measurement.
{"formula": "SrZnIrO5", "space_group": "C2/c", "property": "Bader charges", "method": {"name": "r²SCAN, with Bader's analysis of the density", "program": "our DFT code", "known_error": "In our tests on over 100 crystals, our DFT code's and VASP's mean charges of an element differed by 0.01 e in the median, and by about 0.3 e at most, in perchlorates, where our DFT code's match a calculation with all the electrons."}, "notes": ["Sites are numbered by element in the order of the structure's list, and are given only where an element's atoms differ by 0.05 e or more.", "A Bader charge is not an oxidation state: in a salt it's usually smaller, and in an alloy it also counts how the atoms share the space.", "Our own script averages the atoms' charges, and gives any maximum of the density on a bond between two like atoms of a non-metal or metalloid to those atoms.", "The values leave out spin–orbit coupling.", "The remaining notes are on the crystal's structure and ground state.", "With spin–orbit coupling a gap in r²SCAN is usually too narrow, so it needn't be nearer the real one than the gap without.", "The magnetic orders were compared without spin–orbit coupling, which is strong on Ir, and can change which is lowest.", "r²SCAN can choose the wrong magnetic order, or give one to a crystal that really has none."], "caution": "The crystal's structure or ground state is in some doubt; see the notes after the results.", "values": {"mean_charges_e": {"Sr": 1.67, "Zn": 1.35, "Ir": 2.32, "O": -1.07}, "charges_of_unlike_sites_e": {"O1": -0.97, "O2": -1.09, "O3": -1.09}, "mean_basin_volumes_Å3": {"Sr": 16.5, "Zn": 10.7, "Ir": 10.6, "O": 13.3}}, "structure": {"cell": {"a": 6.605, "b": 9.383, "c": 7.229, "beta": 111.18}, "sites": [["Sr", "4e", 0, 0.3392, 0.25], ["Zn", "4e", 0, 0.6876, 0.25], ["Ir", "4a", 0, 0, 0], ["O", "4e", 0, 0.069, 0.25], ["O", "8f", 0.1, 0.1883, 0.5923], ["O", "8f", 0.2021, 0.4419, 0.9364]], "relaxed_in": "r²SCAN", "starting_structure": "a calculated one from the Alexandria database"}, "ground_state": {"method": "r²SCAN", "program": "our DFT code", "energy_above_hull_meV_per_atom": 29, "magnetic_order": "antiferromagnetic"}, "notes_on_the_results": {"notes": ["The remaining notes are on the crystal's structure and ground state.", "The ground state's band edges weren't searched for again with spin–orbit coupling, so its gap with that may be too wide.", "Without a U, the gap in r²SCAN of a compound with moments on an open d shell can be several times too narrow."]}, "run_times": {"this_property": ["Our DFT code, r²SCAN single point with Bader charges (32 atoms, 96 k-points, spin-polarised): 43 s on 16 vCPUs (AMD EPYC)."]}}